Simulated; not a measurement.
{"formula": "CuAg8", "space_group": "C2/m", "property": "Bader charges", "method": {"name": "r²SCAN, with Bader's analysis of the density", "program": "our DFT code", "known_error": "In our tests on over 100 crystals, our DFT code's and VASP's mean charges of an element differed by 0.01 e in the median, and by about 0.3 e at most, in perchlorates, where our DFT code's match a calculation with all the electrons."}, "notes": ["A Bader charge is not an oxidation state: in a salt it's usually smaller, and in an alloy it also counts how the atoms share the space.", "Our own script averages the atoms' charges, and gives any maximum of the density on a bond between two like atoms of a non-metal or metalloid to those atoms.", "Electrons between the atoms, as in an electride, count as an atom's unless the density has a maximum there."], "caution": "The crystal's structure or ground state is in some doubt; see the notes after the results.", "structure": {"cell": {"a": 14.781, "b": 2.886, "c": 7.042, "beta": 91.87}, "sites": [["Cu", "2a", 0, 0, 0], ["Ag", "4i", 0.1099, 0, 0.6578], ["Ag", "4i", 0.2219, 0, 0.3292], ["Ag", "4i", 0.339, 0, 0.0068], ["Ag", "4i", 0.4474, 0, 0.6843]], "relaxed_in": "r²SCAN", "starting_structure": "a calculated one from the Open Quantum Materials Database"}, "values": {"mean_charges_e": {"Cu": 0.11, "Ag": -0.01}, "mean_basin_volumes_Å3": {"Cu": 13.4, "Ag": 17.1}}, "ground_state": {"method": "r²SCAN", "program": "our DFT code", "energy_above_hull_meV_per_atom": 41, "magnetic_order": "none"}, "notes_on_the_results": {"notes": ["The remaining notes are on the crystal's structure and ground state.", "Another structure of this formula, one from OQMD in space group I4/mmm, lies 10 meV per atom below the crystal."]}, "run_times": {"this_property": ["Our DFT code, r²SCAN single point with Bader charges (9 atoms, 648 k-points): 34 s on 16 vCPUs (Intel Xeon)."]}}